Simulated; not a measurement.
{"formula": "ZnInGaO4", "space_group": "R3m", "property": "point defect", "of": {"defect": "interstitial Al"}, "method": {"name": "DD-RSH-CAM supercell at one k-point, with the atoms relaxed from where r²SCAN left them after a search in PBEsol, and corrected for its size, with r²SCAN's changes of energy in a larger supercell of 175 atoms", "program": "VASP 6.6.1, with our DFT code for the band gap and the permittivities, and pydefect 0.10.1 for the correction", "known_error": "This sort of defect wasn't checked systematically, but donors' levels deeper than 0.1 eV were 0.4 eV from measured ones on average, and anion vacancies' 0.2 eV; those tests had no larger supercell and no relaxation in the hybrid. This method failed a later check on impurities of many sorts, though it would have passed without the cases in Ge. It missed 6 of 24 measured levels, and we allowed at most a fifth. With each missed one put at a band edge, it was off by 19% of the gap on average, and a guess of mid-gap by 28%. That leaves out 82 more, which it hadn't settled or hadn't been run for. Of the 17 in hosts other than Ge it missed 3, and was off by 14%, against that guess's 25%."}, "notes": ["Charges from +3 to +1 were calculated, in a supercell of 63 atoms whose images lie 9.9 Å apart. There, at one mean-value k-point, away from Γ, VASP relaxed 23 defect structures with PBEsol, and then, with r²SCAN, the best at each charge that the defect held. A relaxation stops, often at its first step in the second functional, once it is predicted to gain under 4 meV more in the first or 8 meV in the second, and that gain is counted. One that runs out of steps may have up to 50 meV left. The size correction (after Kumagai and Oba) uses a static permittivity of 9.4 to 13.0 by axis.", "Each charge's spin was chosen at a k-point that splits degenerate levels, and in PBEsol unless another came close there, so a higher one may be the true one. Only its likeliest places were calculated, so a lower one may have been missed. Only the nearest neighbours are listed, so longer bonds may be left out.", "In our tests on nine oxides of Zn, Cd or main-group metals, DD-RSH-CAM's gap was always wider than the measured one, by 0.7 eV on average. So this gap may be too wide, and levels may lie nearer one edge or both than is given.", "The remaining notes are on the crystal's structure and ground state.", "The gap of an oxide of Zn, Cd, In or tetravalent Sn in r²SCAN is often half the real one."], "caution": "Some of these results are doubtful; see the notes after them.", "values": {"host_band_gap_eV": 4.47, "stable_charges": null, "transition_levels": [{"charges": "+3/+1", "above_valence_band_eV": null, "below_conduction_band_eV": null}, {"charges": "+1/0", "above_valence_band_eV": null, "below_conduction_band_eV": null}]}, "structure": {"cell": {"a": 3.311, "c": 25.764}, "sites": [["Zn", "3a", 0, 0, 0], ["In", "3a", 0, 0, 0.2157], ["Ga", "3a", 0, 0, 0.4316], ["O", "3a", 0, 0, 0.0977], ["O", "3a", 0, 0, 0.3553], ["O", "3a", 0, 0, 0.5074], ["O", "3a", 0, 0, 0.9235]], "relaxed_in": "r²SCAN", "starting_structure": "a calculated one from the Materials Project"}, "ground_state": {"method": "r²SCAN", "program": "our DFT code", "energy_above_hull_meV_per_atom": 22, "magnetic_order": "none"}, "notes_on_the_results": {"notes": ["VASP then relaxed the perfect cell and four of the defect's structures in DD-RSH-CAM, on the same lattice. The perfect cell's atoms moved by up to 0.02 Å, which gained 0.05 eV, and the defect's structures were given the same moves beforehand. The valence-band top is the perfect cell's highest level, moved by r²SCAN's step from its k-point to the true top. The gap of 4.47 eV is DD-RSH-CAM's by our DFT code on r²SCAN's structure, plus the 0.05 eV by which relaxing widened it at the cell's k-point. DD-RSH-CAM's share of exact exchange falls from 100% at short range to 24% at long range, which is the inverse of the crystal's electronic permittivity, and is half way between at 0.3 Å.", "A carrier that is widely spread in r²SCAN isn't shown to be localised in the hybrid. In so small a cell its exchange with itself and the size correction then make its level too deep, so that isn't settled.", "With r²SCAN, VASP also relaxed the states that are stable or nearly so in a larger supercell, of 175 atoms whose images lie 12.8 Å apart, and corrected them likewise. That changed their energies by −0.13 eV at +3. DD-RSH-CAM wasn't run in that cell, and its energies at those charges are given the same changes.", "As the Fermi level rises through the gap, the defect's charge seems to go from +3 to +1, then 0. (+3/+1) isn't settled, and came out 4.09 eV above the valence-band top and 0.38 eV below the conduction-band bottom. It takes more than one electron at once, but there the charge +2 lies 0.04 eV higher, so near that a negative U isn't shown. (+1/0) is shallow: no supercell had that charge, and a hydrogen-like model with a calculated band mass of 0.23 free-electron masses binds it by roughly 0.029 eV. No negative state was found to be stable in the gap.", "Counting from the valence-band top, the study from r²SCAN's energies, in HSE06's gap of 3.0 eV, has (+3/+2) not settled; (+2/+1) not settled; (+1/0) not settled. Not all of that study's levels are settled.", "At a charge of +3, it has 4 O at 1.72 to 1.77 Å, and one In atom has moved 0.8 Å away from it. At a charge of +1, it has 4 O at 1.80 Å, and one In atom has moved 1.4 Å away from it.", "The defect's own relaxation in DD-RSH-CAM gained 0.09 eV at +3, 0.05 eV at +2 and 0.08 eV at +1.", "The following capture's numbers are only for information, and aren't settled, since one of its two states isn't counted as stable. At a charge of +1 the defect can capture a hole from the valence-band top, which frees 4.05 eV. The atoms then move, by 0.9 amu^½ Å in mass-weighted distance, and give 0.47 eV to phonons, so the emission peaks at 3.58 eV. Of that relaxation, 0.28 eV is the correction for the cell's size, mostly for the ions' polarisation beyond it. The motion and its forces are only those within the cell. By the forces that set off that motion, the phonons' mean energy is 58 meV, and so the Huang–Rhys factor is 8.2. That makes the band 0.39 eV wide at half its height in the cold, and 0.43 eV at 300 K. The two states' parabolas cross 6.8 eV up, which is the classical barrier to capture without light. Any error in DD-RSH-CAM's gap passes into these energies. This capture is at the level (+2/+1), 4.05 eV above the valence-band top and 0.42 eV below the conduction-band bottom. That isn't among the levels above, since the state at a charge of +2 misses being stable by 0.04 eV where it comes nearest. In that state, with one unpaired electron and 60% of the atoms' spin on one In and three O, it has 4 O at 1.78 Å, and one In atom has moved 1.4 Å away from it.", "No run was made at a charge of 0, so a deeper state there isn't ruled out. No run was made at a negative charge, since the search stops where PBEsol shows no level of the defect's own for more electrons, so such a state isn't ruled out.", "This defect has settled charges or levels only in r²SCAN, so no other functional confirms them.", "Across a series of dopants between the atoms in this crystal, r²SCAN, HSE06 and DD-RSH-CAM agree on the trend of the levels that all three give as values. Among 9 dopants, 10 pairs of those levels have the same charges and lie at least 5% of the gap apart in some functional, and all three put 10 of these pairs in the same order. That leaves out any level that one of them doesn't settle, on which they may agree less. On whether a dopant can turn positive, negative, both or neither anywhere in the gap, they agree for 8 of the 9 whose stable charges all three give."]}, "run_times": {"this_property": ["Our DFT code, r²SCAN DFPT permittivity and Born charges with their ground state (7 atoms, 256 k-points, further k-points of its own for the field's response): 12 s on 16 vCPUs (AMD EPYC).", "Our DFT code, RPA@r²SCAN dielectric matrix at one q-point with its ground state (7 atoms, 16 k-points, 732 empty bands, 150 eV screening cutoff): 9 s on 4 vCPUs (AMD EPYC).", "Our DFT code, DD-RSH-CAM single point (7 atoms, 121 k-points): 15 s on 16 vCPUs (AMD EPYC).", "Our DFT code, DD-RSH-CAM's screened stand-in single point with band energies (7 atoms, 121 k-points, bands at 3 k-points): 36 s on 16 vCPUs (AMD EPYC).", "Our DFT code, r²SCAN single point (7 atoms, 121 k-points): 4 s on 4 vCPUs (AMD EPYC).", "Our DFT code, HSE06 single point with band energies (7 atoms, 121 k-points, bands at 3 k-points): 31 s on 16 vCPUs (AMD EPYC).", "Our DFT code, r²SCAN single point with band energies (7 atoms, 432 k-points, bands at 4 k-points): 5 s on 4 vCPUs (AMD EPYC).", "Our DFT code, r²SCAN DFPT Γ-point phonons, permittivity and Born charges with their ground state (7 atoms, 256 k-points, further k-points of its own for the field's response): 15 s on 16 vCPUs (AMD EPYC).", "pydefect, finite-size charge corrections, 34 runs: 2 to 3 s each on 4 vCPUs, summing to 93 s.", "Its runs, timed or not, include those on the perfect crystal, and the semilocal search for the defect's structures."]}}